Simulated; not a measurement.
{"property": "adsorption energy", "adsorbate": "Mo(CO)6", "adsorbate_name": "hexacarbonylmolybdenum", "adsorbate_formula": "C6MoO6", "surface": "bare Mo(110)", "series": ["Adsorption of the metal carbonyls on bare Mo(110), changing the metal", "Adsorption of compounds of Mo on bare Mo(110), changing the ligands", "Adsorption of Mo(CO)6 on the close-packed faces of bare metals, changing the metal", "Adsorption of Mo(CO)6 on the metals, nitrides and oxides that meet in selective deposition, changing the surface"], "definition": "The energy of the slab with one adsorbate, less those of the relaxed clean slab and the free adsorbate, so that a negative one means binding. It has no zero-point, thermal or spin–orbit term.", "method": "Plane-wave PAW DFT, with a dipole correction and Gaussian smearing of 0.2 eV, extrapolated to none. r²SCAN+rVV10 relaxed the slabs at a cutoff of 570 eV with a Γ-centred 3×3 mesh. rev-vdW-DF2 and vdW-DF2 each relaxed the lowest structure and its references again, with no search of its own (so a looser form may be lower in it) and with the slab scaled to its own lattice, at 510 eV (570 for vdW-DF2). The free adsorbate is in a box, at Γ with 0.01 eV of smearing, relaxed from a conformer that the learned potential OrbMol chose. The DFT code's cutoffs are the middle of a smooth edge, and its single points have its search for lower electronic states. The slab's runs have no spin, and that with the adsorbate was tested for a magnetic state.", "slab": "The slab was cut from the bulk crystal, with 4 atomic layers. The lowest 2 are held at the bulk's places. Its cell has 64 Mo, and one adsorbate on one side, which is 0.89 per nm².", "search": "The learned potential PET-MAD with D3 and another learned potential proposed poses from 240 starts and 64 further moves. DFT took a few steps in 10 trials, and went on to relax 4. The search was for the whole molecule, and didn't look for its reactions, whose products may lie much lower. Starts were put in contact, so a barrier may lie between the gas and a structure here.", "known_errors": "Against 16 measured energies of NH₃ and small organic molecules on Cu, Ag, Au and Pt, r²SCAN+rVV10 failed our check. It missed them by 0.22 eV on average (31% of their mean), always binding too strongly, and changes between like cases by 0.22 eV (42%). The other methods' errors in the energies were 11% in rev-vdW-DF2, 34% in vdW-DF2 and 55% in RPBE (4 cases). None of those adsorbates had Mo. Against the RPA on its own structures, on Cu, Ru, Mo and TiN, r²SCAN+rVV10 bound molecules more strongly by 0.42 eV on average (44%, in 38 cases), and atoms and radicals by 0.45 eV (12%, in 17). rev-vdW-DF2 did so by 21% and 13%. In 70 random cases, two searches that were at least as thorough as this one differed by over 0.05 eV in five (by up to 1.2 eV, or about 50%), and in a sixth only one of them found a minimum with the molecule whole. So a lower structure is missed in a few per cent or more. In 25 cases, 1.3 to 2 times the area moved the energy by 0.02 eV on average (1%), and 0.19 at most. On ten metallic faces two more held layers moved CO's and O's energies by 0.06 eV on average (2%), and by 0.13 at most.", "doubts": ["Some of these results are doubtful; see the notes after them."], "adsorption_energy_eV": {"r²SCAN+rVV10": -5.35, "rev-vdW-DF2": -4.78, "vdW-DF2": -2.21}, "agreement": "The 3 functionals agree on the sign. They span 3.14 eV, or 59% of r²SCAN+rVV10's value.", "in_r²SCAN+rVV10": {"geometry": {"about": "A bond here is a distance within 0.4 Å of the sum of two covalent radii, or 0.3 Å with H.", "binding": "Its Mo is bonded to 1 Mo of the surface; 3 of its C are each bonded to 3 Mo of the surface; 2 of its O are each bonded to 2 Mo of the surface; 1 of its O is bonded to 1 Mo of the surface.", "bonds_to_the_surface": {"adsorbate Mo (which had bonds to 6 C) to surface Mo": {"ang": [2.69], "bond_index_ICOBI": [0.39]}, "adsorbate C (which had bonds to 1 Mo and 1 O) to surface Mo": {"ang": [2.02, 2.05, 2.08, 2.22, 2.24, 2.27, 2.28, 2.4, 2.62], "bond_index_ICOBI": [0.79, 0.73, 0.67, 0.5, 0.34, 0.44, 0.3, 0.2, 0.22]}, "adsorbate O (which had bonds to 1 C) to surface Mo": {"ang": [2.12, 2.12, 2.17, 2.29, 2.35], "bond_index_ICOBI": [0.37, 0.36, 0.35, 0.3, 0.27]}}, "height_of_its_lowest_C_over_the_outermost_Mo_ang": 1.31, "its_most_changed_bonds_free_and_adsorbed_ang": {"Mo–C": [[2.054, 2.51], [2.054, 2.316], [2.054, 2.256], [2.054, 2.004]], "C–O": [[1.141, 1.357], [1.141, 1.352], [1.141, 1.253], [1.141, 1.143]]}, "largest_move_in_the_slab_but_for_H_ang": {"Mo": 0.18}, "shortest_distance_to_its_periodic_images_ang": 4.57}, "parts_of_the_energy_eV": {"straining_the_slab": 0.76, "straining_the_adsorbate": 6.19, "between_its_periodic_images_without_the_slab": -0.01, "joining_the_two_in_those_shapes": -12.29}, "rVV10's_term_within_the_whole_eV": -1.02, "bader_charges_e": {"net_on_the_adsorbate's_atoms": -3.18, "at_its_closest_bonds_before_and_after": {"adsorbate Mo (which had bonds to 6 C)": [1.45, 1.24], "adsorbate O (which had bonds to 1 C)": [-1.18, -1.13], "adsorbate C (which had bonds to 1 Mo and 1 O)": [0.93, -0.24], "surface Mo": [-0.06, 0.49]}}, "dipole_of_the_free_adsorbate_debye": 0.0, "work_function_clean_and_covered_eV": [4.74, 5.06], "d_band_centre_of_the_clean_site_from_the_fermi_level_eV": {"Mo": -0.22}, "other_relaxed_structures": [{"binding": "Its Mo is bonded to 1 Mo of the surface; 3 of its C are each bonded to 3 Mo of the surface; 1 of its O is bonded to 1 Mo of the surface; 1 of its O is bonded to 2 Mo of the surface; 1 of its O is bonded to 3 Mo of the surface.", "closest_bonds": ["adsorbate Mo (which had bonds to 6 C) to surface Mo, 2.71 Å", "adsorbate C (which had bonds to 1 Mo and 1 O) to surface Mo, 2.01 Å"], "energy_from_the_same_zero_eV": -5.33}, {"binding": "Its Mo is bonded to 1 Mo of the surface; 3 of its C are each bonded to 3 Mo of the surface; 2 of its O are each bonded to 2 Mo of the surface; 1 of its O is bonded to 3 Mo of the surface.", "closest_bonds": ["adsorbate Mo (which had bonds to 6 C) to surface Mo, 2.66 Å", "adsorbate C (which had bonds to 1 Mo and 1 O) to surface Mo, 2.02 Å"], "energy_from_the_same_zero_eV": -5.32}, {"binding": "2 of its C are each bonded to 3 Mo of the surface; 1 of its C is bonded to 2 Mo of the surface; 2 of its O are each bonded to 1 Mo of the surface; 1 of its O is bonded to 2 Mo of the surface.", "closest_bonds": ["adsorbate C (which had bonds to 1 Mo and 1 O) to surface Mo, 2.08 Å", "adsorbate C (which had bonds to 1 Mo and 1 O) to surface Mo, 2.13 Å"], "energy_from_the_same_zero_eV": -4.91}], "structure": {"about": "In Å, from the slab's nearest atom, with z along the outward normal.", "cell_ang": [[10.891, 0.0, 0.0], [-3.63, 10.268, 0.0], [0.0, 0.0, 28.0]], "adsorbate": ["Mo -2.13 1.16 2.30", "C -0.39 1.28 3.33", "O 0.58 1.38 3.93", "C -1.70 3.28 1.67", "O -1.71 4.42 2.18", "C -3.13 2.37 3.54", "O -3.71 3.07 4.24", "C -1.19 -0.95 1.33", "O -0.79 -2.18 1.76", "C -2.78 -0.35 3.50", "O -3.16 -1.19 4.16", "C -4.23 1.11 1.32", "O -5.52 1.05 1.72"], "nearest_atoms_of_the_slab": ["Mo 0.00 0.00 0.00", "Mo -3.58 2.55 0.00", "Mo -0.86 2.46 -0.05", "Mo -1.94 -2.67 0.04", "Mo -5.48 -0.20 0.01", "Mo -1.93 5.10 0.12", "Mo -2.84 -0.19 0.08", "Mo -6.41 2.41 0.12", "Mo 0.82 -2.72 0.12", "Mo -8.26 -0.12 -0.04", "Mo 0.89 5.02 -0.07", "Mo -4.57 1.16 -2.16", "Mo -0.97 -1.40 -2.16", "Mo -0.97 -5.28 -0.04"]}}, "as_the_other_functionals_relaxed_it": {"rev-vdW-DF2": {"lattice_longer_by_percent": 0.1, "bond_from_its_Mo_to_Mo_ang": 2.7}, "vdW-DF2": {"lattice_longer_by_percent": 2.7, "binding": "Its Mo is bonded to 1 Mo of the surface; 2 of its C are each bonded to 3 Mo of the surface; 1 of its C is bonded to 2 Mo of the surface; 2 of its O are each bonded to 2 Mo of the surface; 1 of its O is bonded to 1 Mo of the surface.", "bond_from_its_Mo_to_Mo_ang": 2.8}}, "orbital_levels_from_the_vacuum_eV": {"about": "An empty level within 1.2 eV of the vacuum is left out.", "r²SCAN+rVV10": {"free_adsorbate": {"highest_filled": -6.56, "lowest_empty": -2.65}}}, "notes_on_the_results": {"doubts": ["It counts as whole, but has 1 Mo–C bond stretched by over 18%, and so has gone part of the way to a reaction."]}, "runs_below": "They are those on the slab with its adsorbate, and any that ran out of memory. The references' had like inputs, and are left out with their warnings. The first steps were stopped after six on purpose, which the DFT code can call a failure.", "run_times": ["relaxations with a learned potential, and not DFT (77 atoms): 28 s on one shared H100.", "search for poses with the learned potential PET-MAD-S 1.6.0 and D3 (77 atoms): 781 s on 16 vCPUs (AMD EPYC).", "r²SCAN+rVV10 first steps from several poses in the DFT code, 3 runs (77 atoms): 616 to 1,103 s each on 8 vCPUs (AMD EPYC).", "r²SCAN+rVV10 relaxation, 4 runs (77 atoms): 494 to 762 s each on 8 vCPUs (AMD EPYC).", "r²SCAN+rVV10 single point (77 atoms): 760 s on 16 vCPUs (AMD EPYC).", "r²SCAN+rVV10 single point, 3 runs (77 atoms): 282 to 312 s each on 8 vCPUs (AMD EPYC).", "run in the DFT code that needed more memory: 310 s on 8 vCPUs (AMD EPYC).", "rev-vdW-DF2 relaxation (77 atoms): 506 s on 8 vCPUs (AMD EPYC).", "rev-vdW-DF2 single point (77 atoms): 88 s on 8 vCPUs (AMD EPYC).", "vdW-DF2 relaxation (77 atoms): 826 s on 8 vCPUs (AMD EPYC).", "vdW-DF2 single point (77 atoms): 65 s on 16 vCPUs (AMD EPYC)."]}